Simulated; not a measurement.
{"formula": "Ag2NiO3", "space_group": "P-3m1", "property": "electric field gradients and quadrupole couplings", "method": {"name": "r²SCAN+U (U = 2.4 eV on Ni)", "program": "our DFT code", "known_error": "In our tests on 74 crystals, none a known magnet or with a U, 83 quadrupole couplings lay typically 10% from the measured ones, but small ones can be far off, and in four salts with nearly degenerate d orbitals Fe's Mössbauer splittings were mostly 1.6 to 3 times too large."}, "notes": ["The gradients are for atoms at rest. Vzz is the tensor's principal value of largest size. A coupling is the size of eQVzz/h, for the isotope's tabulated quadrupole moment Q (Stone, IAEA, INDC(NDS)-0833, 2021). A site's number counts its element's sites in the structure's order.", "The gradient at Ni is less sure than the known error says. In our repeats of gradients over 0.3 × 10²¹ V/m² that passed our other checks, our DFT code's and VASP's sizes differed by over a quarter at 17 of 48 sites of Ni and 12 of 44 of Ir, against 4% of all others.", "The gradients are those of the magnetic state, whose order, uneven filling of the orbitals or slight distortion can give a site a gradient or an asymmetry that the structure's symmetry forbids. Where it makes a site's atoms differ, the largest is given. An NQR line leaves out the hyperfine field of that order, which would split it.", "The remaining notes are on the crystal's structure and ground state.", "A non-collinear magnetic order, of which none was calculated, may be lower.", "r²SCAN+U can choose the wrong magnetic order, or give one to a crystal that really has none."], "caution": "Some of these results are doubtful; see the notes after them.", "structure": {"cell": {"a": 3.053, "c": 8.335}, "sites": [["Ag", "2d", "1/3", "2/3", 0.3219], ["Ni", "1a", 0, 0, 0], ["O", "1b", 0, 0, 0.5], ["O", "2d", "1/3", "2/3", 0.8746]], "relaxed_in": "r²SCAN+U (U = 2.4 eV on Ni)", "starting_structure": "a calculated one from the Open Quantum Materials Database"}, "values": {"sites": {"Ag": {"Vzz_1e21_V_per_m2": -2.92, "asymmetry": 0.0}, "Ni": {"Vzz_1e21_V_per_m2": -0.5, "asymmetry": 0.0, "isotope": "61Ni", "quadrupole_coupling_size_MHz": 1.96, "highest_NQR_line_MHz": 0.982}, "O1": {"Vzz_1e21_V_per_m2": 2.95, "asymmetry": 0.0, "Vzz_axis": "along c", "isotope": "17O", "quadrupole_coupling_size_MHz": 1.83, "highest_NQR_line_MHz": 0.548}, "O2": {"Vzz_1e21_V_per_m2": 1.17, "asymmetry": 0.0, "Vzz_axis": "along c", "isotope": "17O", "quadrupole_coupling_size_MHz": 0.726, "highest_NQR_line_MHz": 0.218}}}, "ground_state": {"method": "r²SCAN+U", "program": "our DFT code", "energy_above_hull_meV_per_atom": 127, "magnetic_order": "ferrimagnetic"}, "notes_on_the_results": {"notes": ["By Löwdin's projections, O1's p orbital along the axis of Vzz holds 1.62 electrons, and the two across it 1.66 each on average; O2's p orbital along the axis of Vzz holds 1.67 electrons, and the two across it 1.70 each on average. These counts move charge from anions to cations, so they compare only between sites with like neighbours, and to about 0.03 electron. In our tests an imbalance of under 0.2 electron followed the gradient poorly.", "At Ag and Ni, a coarser mesh of k-points may change the gradient by up to a quarter, or by 0.04 × 10²¹ V/m² where it is small.", "The remaining notes are on the crystal's structure and ground state.", "The electrons with a U may settle in several states, and this is the lowest that a search found in this cell.", "The crystal comes out as a metal with its U, which suits insulators: a U favours moments, and an order of charges or orbitals that would open a gap can be missed."]}, "run_times": {"this_property": ["Our DFT code, r²SCAN+U single point with electric field gradients, 2 runs (6 atoms, spin-polarised): 19 s (3,087 k-points) and 42 s (6,561 k-points) on 16 vCPUs (AMD EPYC).", "Our DFT code, r²SCAN+U single point (6 atoms, 1,764 k-points, spin-polarised): 68 s on 4 vCPUs (AMD EPYC).", "Together these used 21 vCPU-minutes."]}}